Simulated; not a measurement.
{"formula": "HfCoC", "space_group": "P-62m", "property": "magnetic moments under pressure", "method": {"name": "r²SCAN, from cells of slightly less and more volume with the shape and atoms relaxed, at 0 K", "program": "dft", "known_error": "In our tests of r²SCAN on three strongly magnetic metals, the net moment's fall with pressure was within 12% of the measured one in two of them, but three times too small in YFe₂, and in 29 crystals whose d ln m/d ln V was 1 or more, another meta-GGA found no magnetic order in half, and typically differed by a factor of two in the rest."}, "notes": ["The values leave out spin–orbit coupling.", "The remaining notes are on the crystal's structure and ground state.", "r²SCAN can give a metal moments that are too large, or that the real one lacks, and can choose the wrong order."], "values": {"log_moment_slope_with_log_volume": 1.24, "hydrostatic_bulk_modulus_GPa": 250}, "structure": {"cell": {"a": 5.973, "c": 3.23}, "sites": [["Hf", "3f", 0.4073, 0, 0], ["Co", "3g", 0.7603, 0, 0.5], ["C", "1a", 0, 0, 0], ["C", "2d", "1/3", "2/3", 0.5]], "relaxed_in": "r²SCAN", "starting_structure": "a guess, made by putting other elements into a known structure and scaling its cell"}, "ground_state": {"method": "r²SCAN", "program": "dft", "energy_above_hull_meV_per_atom": 370, "magnetic_order": "antiferromagnetic"}, "notes_on_the_results": {"notes": ["With 2% less and more volume (steps of 0.02 in ln V), and the shape and atoms relaxed, in the same magnetic order, the pressure changes by +5.23 and −4.79 GPa, which is a bulk modulus of 250 GPa. Each 1% of volume changes a by 0.36% and c by 0.28%.", "The integral of the spin density's size, which is 0.47 μB per atom, changes by −2.46% when squeezed and by +2.50% when stretched, so d ln m/d ln V is 1.24."]}, "run_times": {"this_property": ["r²SCAN relaxation in a fixed cell, 5 runs (18 atoms, 648 k-points, spin-polarised): from 40 s (2 steps) to 72 s (3 steps) on 16 vCPUs (AMD EPYC), summing to 4.8 min."]}}